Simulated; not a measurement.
{"material": "monolayer MoSSe (Se side down) on PtTe", "family": "contacts to monolayer semiconductors", "design": {"channel": "Se-down-MoSSe", "contact": "PtTe", "face": null}, "system": "monolayer MoSSe (Se side down) on PtTe", "channel": "MoSSe (Se side down)", "contact": "PtTe", "contact_structure": "rhombohedral", "contact_face": "(0001)", "method": "One unstrained sheet on a slab of the contact, relaxed in r²SCAN+rVV10 by our DFT code, with 0.1 eV of Gaussian smearing, from a structure that the learned potential PET-MAD had chosen and relaxed. The free sheet's HSE06 band edges, with spin–orbit shifts from r²SCAN in VASP, are placed by the electrostatic potential at the sheet's innermost atoms. The values are the cells' weighted mean.", "check_against_measurements": {"summary": "Against published spectra of 18 monolayers on clean conductors (such as those of Bruix et al.), hole barriers were 0.20 eV off (root mean square, and 0.64 at worst), and the change from one channel to another 0.13 eV off, while three monolayer transistors' electron barriers (Xing et al. and Liu et al.) were 0.16 to 0.63 eV under the calculated ones. The change from one contact to another is much less sure: in those spectra it was 0.23 eV off, no better than predicting no change (0.20), and in devices, mostly of thicker flakes that were calculated as one sheet, it was 0.34 eV off against 0.42, a gain that rests on one laboratory's series, with only 5 of 14 large calculated changes measured at half their size or more. One more measured contact gave no result, as its relaxation didn't settle. A later comparison, with one spectrum each of MoSSe, WSSe, PtTe₂, phosphorene, arsenene and PbI₂ (such as that of Sakano et al.), was worse: their hole barriers were 0.38 eV off (0.73 for phosphorene), and a change of channel 0.41 eV, against 0.73 for predicting none. Beyond those, only the dichalcogenides of Mo and W, PtSe₂, InSe and GaSe were compared. The other properties, the metallic compounds and most of the other contacts weren't.", "properties": {"electron barrier": {"bar": "missed, with an error of 0.23 eV in a change of contact in spectra, against 0.20 for predicting no change, though it met the bar in devices and, over all the spectra, for a change of channel", "least_change_taken_as_resolved": "0.45 eV"}, "hole barrier": {"bar": "missed, with an error of 0.23 eV in a change of contact in spectra, against 0.20 for predicting no change, though it met the bar in devices and, over all the spectra, for a change of channel", "least_change_taken_as_resolved": "0.45 eV"}}, "failed": {"a barrier's change between two contacts, against spectra": "an error in a change of 0.23 eV, against a bar of 0.40 and 0.20 for predicting no change, though it beat that against devices"}}, "limits": "This is an ideal, clean and static contact to an undoped sheet, unlike a metal that is evaporated straight onto one. The free sheet's edges are moved rigidly, which leaves out the contact's screening of the gap and the mixing of their states. Barriers read from transistors can be far lower. Only pure Fe, Co and Ni have spin, and no charge density wave is looked for, though a contact's free top layer can relax into one. The sheet can shift one thin slab's work function by up to about 0.3 eV.", "notes": ["its edges are moved with the potential at its middle, so once carriers enter a band that lies on one side, the barriers can be off by about 0.3 eV"], "definitions": "The electron barrier is the sheet's conduction edge less the Fermi level, and the hole barrier the Fermi level less its valence edge. The spacing is between the two facing planes of atoms. The work of separation parts the two without letting either relax.", "free_sheet": {"structure": "Janus 2H", "lattice_A": [3.237, 3.237], "ionisation_energy_eV": 5.588, "electron_affinity_eV": 3.641}, "values": {"electron_barrier_eV": 1.16, "hole_barrier_eV": 0.787, "work_function_of_slab_underside_eV": 4.775, "vacuum_level_change_on_adding_sheet_eV": 0.769, "rigid_work_of_separation_J_per_m2": 0.338, "spacing_between_outer_planes_A": 3.461}, "cells": [{"contact_thickness": "2 layers", "contact_strains": [-0.0181, -0.0181], "area_A2": 117.94, "weight": 0.608, "values": {"electron_barrier_eV": 1.134, "hole_barrier_eV": 0.813, "work_function_of_slab_underside_eV": 4.728, "vacuum_level_change_on_adding_sheet_eV": 0.789, "rigid_work_of_separation_J_per_m2": 0.337, "spacing_between_outer_planes_A": 3.488}, "largest_force_eV_per_A": 0.021, "structure_from_learned_potential": {"cell_A": [[-3.237, 11.212, 0.0], [-8.092, -8.409, 0.0], [0.0, 0.0, 32.0]], "symbols": ["Mo", "S", "Se", "Mo", "S", "Se", "Mo", "S", "Se", "Mo", "S", "Se", "Mo", "S", "Se", "Mo", "S", "Se", "Mo", "S", "Se", "Mo", "S", "Se", "Mo", "S", "Se", "Mo", "S", "Se", "Mo", "S", "Se", "Mo", "S", "Se", "Mo", "S", "Se", "Te", "Te", "Te", "Te", "Te", "Te", "Te", "Te", "Te", "Pt", "Pt", "Pt", "Pt", "Pt", "Pt", "Pt", "Pt", "Pt", "Pt", "Pt", "Pt", "Pt", "Pt", "Pt", "Pt", "Pt", "Pt", "Te", "Te", "Te", "Te", "Te", "Te", "Te", "Te", "Te", "Te", "Te", "Te", "Te", "Te", "Te", "Te", "Te", "Te", "Pt", "Pt", "Pt", "Pt", "Pt", "Pt", "Pt", "Pt", "Pt", "Pt", "Pt", "Pt", "Pt", "Pt", "Pt", "Pt", "Pt", "Pt", "Te", "Te", "Te", "Te", "Te", "Te", "Te", "Te", "Te"], "positions_A": [[-15.808, -7.348, 23.447], [-15.803, -5.484, 24.986], [-15.823, -5.467, 21.777], [-17.431, -4.544, 23.474], [-17.432, -2.669, 24.994], [-17.445, -2.68, 21.788], [-19.058, -1.744, 23.463], [-19.054, 0.133, 24.977], [-19.056, 0.113, 21.763], [-14.194, -4.544, 23.446], [-14.193, -2.676, 24.974], [-14.204, -2.673, 21.758], [-15.816, -1.741, 23.45], [-15.819, 0.128, 24.974], [-15.815, 0.124, 21.76], [-17.436, 1.059, 23.438], [-17.431, 2.924, 24.973], [-17.431, 2.93, 21.752], [-12.576, -1.746, 23.437], [-12.58, 0.115, 24.977], [-12.561, 0.13, 21.764], [-14.194, 1.053, 23.446], [-14.206, 2.918, 24.983], [-14.18, 2.922, 21.772], [-15.814, 3.857, 23.442], [-15.817, 5.726, 24.974], [-15.815, 5.724, 21.762], [-9.342, -1.745, 23.441], [-9.334, 0.119, 24.979], [-9.334, 0.135, 21.768], [-10.954, 1.056, 23.46], [-10.959, 2.92, 25.0], [-10.95, 2.933, 21.796], [-12.578, 3.854, 23.471], [-12.588, 5.732, 24.991], [-12.575, 5.712, 21.784], [-14.2, 6.661, 23.447], [-14.199, 8.534, 24.971], [-14.192, 8.525, 21.755], [-2.162, 7.477, 18.165], [-4.843, 4.669, 18.168], [-1.063, 3.756, 18.154], [-7.546, 1.852, 18.158], [-3.778, 0.943, 18.159], [-0.01, -0.001, 18.141], [-6.459, -1.867, 18.158], [-5.938, 8.406, 18.165], [-8.61, 5.595, 18.15], [-9.71, 1.242, 16.857], [-4.316, 6.85, 16.862], [-8.623, -2.477, 16.856], [-6.996, 4.033, 16.859], [-3.223, 3.118, 16.859], [-7.543, -6.226, 16.86], [-5.926, 0.307, 16.85], [-2.168, -0.627, 16.856], [-4.85, -3.432, 16.854], [-2.689, 5.3, 15.342], [-5.376, 2.486, 15.336], [-1.61, 1.554, 15.341], [-8.086, -0.305, 15.333], [-4.315, -1.254, 15.331], [-3.778, 9.03, 15.341], [-7.01, -4.046, 15.338], [-6.468, 6.218, 15.34], [-9.162, 3.423, 15.342], [-2.154, 7.479, 14.034], [-4.843, 4.67, 14.034], [-1.076, 3.736, 14.037], [-7.539, 1.875, 14.032], [-3.763, 0.926, 14.03], [0.009, -0.003, 14.037], [-6.474, -1.869, 14.027], [-5.931, 8.399, 14.033], [-8.629, 5.605, 14.036], [-9.71, 1.246, 11.131], [-4.316, 6.852, 11.131], [-8.631, -2.492, 11.131], [-7.013, 4.049, 11.131], [-3.237, 3.114, 11.131], [-7.552, -6.229, 11.131], [-5.934, 0.311, 11.131], [-2.158, -0.623, 11.131], [-4.855, -3.426, 11.131], [-9.17, 3.426, 9.82], [-3.776, 9.032, 9.82], [-8.092, -0.311, 9.82], [-6.473, 6.229, 9.82], [-2.697, 5.295, 9.82], [-7.013, -4.049, 9.82], [-5.394, 2.492, 9.82], [-1.618, 1.557, 9.82], [-4.316, -1.246, 9.82], [-2.158, 7.475, 8.299], [-4.855, 4.672, 8.299], [-1.079, 3.737, 8.299], [-7.552, 1.869, 8.299], [-3.776, 0.934, 8.299], [0.0, 0.0, 8.299], [-6.473, -1.869, 8.299], [-5.934, 8.409, 8.299], [-8.631, 5.606, 8.299], [-9.71, 1.246, 7.0], [-4.316, 6.852, 7.0], [-8.631, -2.492, 7.0], [-7.013, 4.049, 7.0], [-3.237, 3.114, 7.0], [-7.552, -6.229, 7.0], [-5.934, 0.311, 7.0], [-2.158, -0.623, 7.0], [-4.855, -3.426, 7.0]]}, "structure_after_dft": {"cell_A": [[-3.237, 11.212, 0.0], [-8.092, -8.409, 0.0], [0.0, 0.0, 32.0]], "symbols": ["Mo", "S", "Se", "Mo", "S", "Se", "Mo", "S", "Se", "Mo", "S", "Se", "Mo", "S", "Se", "Mo", "S", "Se", "Mo", "S", "Se", "Mo", "S", "Se", "Mo", "S", "Se", "Mo", "S", "Se", "Mo", "S", "Se", "Mo", "S", "Se", "Mo", "S", "Se", "Te", "Te", "Te", "Te", "Te", "Te", "Te", "Te", "Te", "Pt", "Pt", "Pt", "Pt", "Pt", "Pt", "Pt", "Pt", "Pt", "Pt", "Pt", "Pt", "Pt", "Pt", "Pt", "Pt", "Pt", "Pt", "Te", "Te", "Te", "Te", "Te", "Te", "Te", "Te", "Te", "Te", "Te", "Te", "Te", "Te", "Te", "Te", "Te", "Te", "Pt", "Pt", "Pt", "Pt", "Pt", "Pt", "Pt", "Pt", "Pt", "Pt", "Pt", "Pt", "Pt", "Pt", "Pt", "Pt", "Pt", "Pt", "Te", "Te", "Te", "Te", "Te", "Te", "Te", "Te", "Te"], "positions_A": [[-15.806, -7.343, 23.322], [-15.795, -5.48, 24.856], [-15.822, -5.462, 21.644], [-17.428, -4.54, 23.357], [-17.429, -2.664, 24.868], [-17.448, -2.679, 21.66], [-19.056, -1.741, 23.343], [-19.052, 0.139, 24.845], [-19.056, 0.115, 21.628], [-14.19, -4.541, 23.318], [-14.189, -2.672, 24.838], [-14.204, -2.671, 21.622], [-15.817, -1.739, 23.325], [-15.817, 0.13, 24.841], [-15.816, 0.124, 21.62], [-17.434, 1.061, 23.312], [-17.426, 2.927, 24.837], [-17.429, 2.933, 21.616], [-12.574, -1.743, 23.309], [-12.576, 0.117, 24.844], [-12.56, 0.134, 21.628], [-14.192, 1.054, 23.319], [-14.204, 2.917, 24.852], [-14.176, 2.923, 21.637], [-15.808, 3.86, 23.315], [-15.813, 5.729, 24.84], [-15.811, 5.727, 21.62], [-9.34, -1.739, 23.314], [-9.328, 0.123, 24.848], [-9.332, 0.14, 21.63], [-10.949, 1.059, 23.337], [-10.954, 2.922, 24.876], [-10.946, 2.937, 21.672], [-12.574, 3.857, 23.352], [-12.587, 5.736, 24.864], [-12.573, 5.712, 21.656], [-14.196, 6.663, 23.321], [-14.196, 8.537, 24.835], [-14.191, 8.528, 21.617], [-2.162, 7.472, 18.157], [-4.849, 4.666, 18.162], [-1.069, 3.759, 18.138], [-7.547, 1.842, 18.146], [-3.792, 0.94, 18.15], [-0.017, -0.005, 18.12], [-6.463, -1.862, 18.155], [-5.948, 8.409, 18.157], [-8.611, 5.6, 18.132], [-9.71, 1.239, 16.864], [-4.322, 6.851, 16.878], [-8.622, -2.475, 16.861], [-7.001, 4.03, 16.868], [-3.232, 3.115, 16.869], [-7.548, -6.225, 16.867], [-5.931, 0.304, 16.843], [-2.179, -0.626, 16.86], [-4.859, -3.424, 16.858], [-2.696, 5.3, 15.361], [-5.382, 2.488, 15.345], [-1.614, 1.555, 15.353], [-8.093, -0.304, 15.338], [-4.32, -1.254, 15.334], [-3.783, 9.031, 15.357], [-7.017, -4.048, 15.347], [-6.476, 6.219, 15.358], [-9.168, 3.424, 15.354], [-2.164, 7.478, 14.056], [-4.85, 4.674, 14.059], [-1.086, 3.737, 14.056], [-7.546, 1.878, 14.05], [-3.767, 0.929, 14.049], [0.003, -0.004, 14.054], [-6.482, -1.87, 14.045], [-5.933, 8.396, 14.054], [-8.634, 5.605, 14.054], [-9.71, 1.246, 11.247], [-4.316, 6.852, 11.247], [-8.631, -2.492, 11.247], [-7.013, 4.049, 11.247], [-3.237, 3.114, 11.247], [-7.552, -6.229, 11.247], [-5.934, 0.311, 11.247], [-2.158, -0.623, 11.247], [-4.855, -3.426, 11.247], [-9.17, 3.426, 9.952], [-3.776, 9.032, 9.952], [-8.092, -0.311, 9.952], [-6.473, 6.229, 9.952], [-2.697, 5.295, 9.952], [-7.013, -4.049, 9.952], [-5.394, 2.492, 9.952], [-1.618, 1.557, 9.952], [-4.316, -1.246, 9.952], [-2.158, 7.475, 8.444], [-4.855, 4.672, 8.444], [-1.079, 3.737, 8.444], [-7.552, 1.869, 8.444], [-3.776, 0.934, 8.444], [0.0, 0.0, 8.444], [-6.473, -1.869, 8.444], [-5.934, 8.409, 8.444], [-8.631, 5.606, 8.444], [-9.71, 1.246, 7.153], [-4.316, 6.852, 7.153], [-8.631, -2.492, 7.153], [-7.013, 4.049, 7.153], [-3.237, 3.114, 7.153], [-7.552, -6.229, 7.153], [-5.934, 0.311, 7.153], [-2.158, -0.623, 7.153], [-4.855, -3.426, 7.153]]}}, {"contact_thickness": "2 layers", "contact_strains": [0.0281, 0.0281], "area_A2": 172.38, "weight": 0.392, "values": {"electron_barrier_eV": 1.202, "hole_barrier_eV": 0.746, "work_function_of_slab_underside_eV": 4.848, "vacuum_level_change_on_adding_sheet_eV": 0.738, "rigid_work_of_separation_J_per_m2": 0.339, "spacing_between_outer_planes_A": 3.419}, "largest_force_eV_per_A": 0.012, "structure_from_learned_potential": {"cell_A": [[-1.618, -14.015, 0.0], [11.328, -8.409, 0.0], [0.0, 0.0, 31.211]], "symbols": ["Mo", "S", "Se", "Mo", "S", "Se", "Mo", "S", "Se", "Mo", "S", "Se", "Mo", "S", "Se", "Mo", "S", "Se", "Mo", "S", "Se", "Mo", "S", "Se", "Mo", "S", "Se", "Mo", "S", "Se", "Mo", "S", "Se", "Mo", "S", "Se", "Mo", "S", "Se", "Mo", "S", "Se", "Mo", "S", "Se", "Mo", "S", "Se", "Mo", "S", "Se", "Mo", "S", "Se", "Mo", "S", "Se", "Te", "Te", "Te", "Te", "Te", "Te", "Te", "Te", "Te", "Te", "Te", "Te", "Pt", "Pt", "Pt", "Pt", "Pt", "Pt", "Pt", "Pt", "Pt", "Pt", "Pt", "Pt", "Pt", "Pt", "Pt", "Pt", "Pt", "Pt", "Pt", "Pt", "Pt", "Pt", "Pt", "Pt", "Te", "Te", "Te", "Te", "Te", "Te", "Te", "Te", "Te", "Te", "Te", "Te", "Te", "Te", "Te", "Te", "Te", "Te", "Te", "Te", "Te", "Te", "Te", "Te", "Pt", "Pt", "Pt", "Pt", "Pt", "Pt", "Pt", "Pt", "Pt", "Pt", "Pt", "Pt", "Pt", "Pt", "Pt", "Pt", "Pt", "Pt", "Pt", "Pt", "Pt", "Pt", "Pt", "Pt", "Te", "Te", "Te", "Te", "Te", "Te", "Te", "Te", "Te", "Te", "Te", "Te"], "positions_A": [[4.048, -28.52, 22.614], [4.039, -26.644, 24.136], [4.059, -26.659, 20.919], [2.432, -25.712, 22.594], [2.449, -23.849, 24.135], [2.412, -23.83, 20.92], [0.814, -22.904, 22.637], [0.834, -21.038, 24.173], [0.783, -21.03, 20.964], [8.907, -31.318, 22.675], [8.903, -29.448, 24.211], [8.905, -29.45, 21.004], [7.283, -28.518, 22.674], [7.271, -26.627, 24.173], [7.293, -26.677, 20.964], [5.663, -25.715, 22.611], [5.664, -23.834, 24.123], [5.667, -23.858, 20.906], [4.048, -22.907, 22.587], [4.056, -21.044, 24.123], [4.038, -21.03, 20.906], [2.429, -20.102, 22.612], [2.434, -18.231, 24.136], [2.416, -18.238, 20.92], [0.808, -17.3, 22.613], [0.813, -15.422, 24.126], [0.804, -15.443, 20.91], [10.52, -28.512, 22.673], [10.527, -26.623, 24.173], [10.504, -26.668, 20.966], [8.898, -25.712, 22.636], [8.898, -23.824, 24.135], [8.903, -23.865, 20.921], [7.283, -22.91, 22.588], [7.276, -21.047, 24.124], [7.301, -21.033, 20.908], [5.668, -20.108, 22.589], [5.65, -18.251, 24.136], [5.69, -18.227, 20.922], [4.048, -17.305, 22.595], [4.036, -15.438, 24.126], [4.062, -15.437, 20.91], [2.43, -14.5, 22.586], [2.439, -12.639, 24.126], [2.427, -12.619, 20.91], [0.816, -11.695, 22.614], [0.829, -9.845, 24.175], [0.802, -9.8, 20.968], [10.52, -22.908, 22.595], [10.524, -21.049, 24.137], [10.529, -21.025, 20.921], [8.907, -20.108, 22.614], [8.892, -18.258, 24.175], [8.928, -18.216, 20.967], [7.288, -17.308, 22.639], [7.261, -15.44, 24.174], [7.316, -15.44, 20.968], [0.005, -0.006, 17.424], [-0.802, -7.008, 17.388], [1.645, -3.735, 17.408], [0.81, -10.765, 17.408], [3.259, -7.486, 17.414], [5.676, -4.204, 17.424], [2.434, -14.484, 17.416], [4.859, -11.209, 17.424], [7.289, -7.942, 17.431], [6.467, -14.935, 17.409], [8.909, -11.662, 17.414], [8.082, -18.696, 17.414], [9.444, -7.018, 16.258], [8.632, -14.005, 16.256], [-0.256, -2.34, 16.254], [-1.082, -9.355, 16.256], [1.367, -6.078, 16.256], [3.796, -2.804, 16.247], [0.539, -13.096, 16.248], [2.967, -9.819, 16.255], [5.408, -6.54, 16.257], [4.582, -13.539, 16.248], [7.012, -10.274, 16.257], [6.207, -17.279, 16.255], [1.896, -1.412, 14.796], [1.077, -8.415, 14.804], [3.518, -5.143, 14.801], [2.691, -12.148, 14.796], [5.124, -8.876, 14.807], [7.561, -5.605, 14.807], [4.325, -15.878, 14.796], [6.744, -12.607, 14.802], [9.174, -9.351, 14.807], [8.366, -16.347, 14.804], [-0.53, -4.678, 14.804], [-1.351, -11.688, 14.801], [0.004, -0.009, 13.62], [-0.804, -7.01, 13.615], [1.627, -3.747, 13.614], [0.805, -10.747, 13.615], [3.236, -7.479, 13.62], [5.674, -4.204, 13.62], [2.432, -14.485, 13.612], [4.854, -11.211, 13.62], [7.287, -7.944, 13.627], [6.482, -14.944, 13.615], [8.909, -11.685, 13.62], [8.097, -18.684, 13.62], [9.44, -7.008, 10.801], [8.631, -14.015, 10.801], [-0.27, -2.336, 10.801], [-1.079, -9.343, 10.801], [1.349, -6.073, 10.801], [3.776, -2.803, 10.801], [0.539, -13.081, 10.801], [2.967, -9.811, 10.801], [5.394, -6.54, 10.801], [4.585, -13.548, 10.801], [7.013, -10.278, 10.801], [6.204, -17.285, 10.801], [5.934, -19.621, 9.609], [6.743, -12.614, 9.609], [9.17, -9.343, 9.609], [8.361, -16.351, 9.609], [-0.539, -4.672, 9.609], [1.888, -1.402, 9.609], [-1.349, -11.679, 9.609], [1.079, -8.409, 9.609], [3.506, -5.139, 9.609], [2.697, -12.146, 9.609], [5.125, -8.876, 9.609], [4.316, -15.884, 9.609], [0.0, 0.0, 8.154], [-0.809, -7.008, 8.154], [1.618, -3.737, 8.154], [0.809, -10.745, 8.154], [3.237, -7.475, 8.154], [5.664, -4.204, 8.154], [2.428, -14.482, 8.154], [4.855, -11.212, 8.154], [7.282, -7.942, 8.154], [6.473, -14.95, 8.154], [8.901, -11.679, 8.154], [8.092, -18.687, 8.154], [9.44, -7.008, 7.0], [8.631, -14.015, 7.0], [-0.27, -2.336, 7.0], [-1.079, -9.343, 7.0], [1.349, -6.073, 7.0], [3.776, -2.803, 7.0], [0.539, -13.081, 7.0], [2.967, -9.811, 7.0], [5.394, -6.54, 7.0], [4.585, -13.548, 7.0], [7.013, -10.278, 7.0], [6.204, -17.285, 7.0]]}, "structure_after_dft": {"cell_A": [[-1.618, -14.015, 0.0], [11.328, -8.409, 0.0], [0.0, 0.0, 31.211]], "symbols": ["Mo", "S", "Se", "Mo", "S", "Se", "Mo", "S", "Se", "Mo", "S", "Se", "Mo", "S", "Se", "Mo", "S", "Se", "Mo", "S", "Se", "Mo", "S", "Se", "Mo", "S", "Se", "Mo", "S", "Se", "Mo", "S", "Se", "Mo", "S", "Se", "Mo", "S", "Se", "Mo", "S", "Se", "Mo", "S", "Se", "Mo", "S", "Se", "Mo", "S", "Se", "Mo", "S", "Se", "Mo", "S", "Se", "Te", "Te", "Te", "Te", "Te", "Te", "Te", "Te", "Te", "Te", "Te", "Te", "Pt", "Pt", "Pt", "Pt", "Pt", "Pt", "Pt", "Pt", "Pt", "Pt", "Pt", "Pt", "Pt", "Pt", "Pt", "Pt", "Pt", "Pt", "Pt", "Pt", "Pt", "Pt", "Pt", "Pt", "Te", "Te", "Te", "Te", "Te", "Te", "Te", "Te", "Te", "Te", "Te", "Te", "Te", "Te", "Te", "Te", "Te", "Te", "Te", "Te", "Te", "Te", "Te", "Te", "Pt", "Pt", "Pt", "Pt", "Pt", "Pt", "Pt", "Pt", "Pt", "Pt", "Pt", "Pt", "Pt", "Pt", "Pt", "Pt", "Pt", "Pt", "Pt", "Pt", "Pt", "Pt", "Pt", "Pt", "Te", "Te", "Te", "Te", "Te", "Te", "Te", "Te", "Te", "Te", "Te", "Te"], "positions_A": [[4.049, -28.519, 22.506], [4.037, -26.648, 24.024], [4.065, -26.654, 20.806], [2.435, -25.71, 22.487], [2.452, -23.854, 24.032], [2.416, -23.822, 20.815], [0.819, -22.902, 22.546], [0.839, -21.036, 24.077], [0.783, -21.028, 20.869], [8.91, -31.318, 22.588], [8.905, -29.447, 24.118], [8.906, -29.448, 20.919], [7.283, -28.517, 22.586], [7.273, -26.624, 24.075], [7.293, -26.677, 20.867], [5.665, -25.713, 22.517], [5.667, -23.834, 24.024], [5.668, -23.853, 20.806], [4.051, -22.906, 22.497], [4.058, -21.04, 24.025], [4.039, -21.031, 20.807], [2.431, -20.1, 22.519], [2.436, -18.221, 24.024], [2.416, -18.244, 20.807], [0.808, -17.297, 22.506], [0.821, -15.417, 24.004], [0.8, -15.442, 20.783], [10.522, -28.508, 22.587], [10.533, -26.613, 24.072], [10.499, -26.67, 20.862], [8.899, -25.707, 22.543], [8.907, -23.818, 24.03], [8.897, -23.864, 20.813], [7.285, -22.907, 22.496], [7.281, -21.044, 24.025], [7.299, -21.032, 20.807], [5.669, -20.105, 22.497], [5.648, -18.245, 24.031], [5.692, -18.231, 20.814], [4.049, -17.303, 22.486], [4.034, -15.434, 24.004], [4.066, -15.438, 20.783], [2.432, -14.498, 22.466], [2.443, -12.643, 24.005], [2.429, -12.612, 20.784], [0.82, -11.693, 22.508], [0.836, -9.85, 24.073], [0.804, -9.792, 20.864], [10.522, -22.905, 22.487], [10.533, -21.049, 24.025], [10.525, -21.02, 20.808], [8.91, -20.106, 22.519], [8.894, -18.258, 24.077], [8.931, -18.214, 20.869], [7.288, -17.308, 22.544], [7.255, -15.439, 24.071], [7.321, -15.442, 20.862], [0.004, -0.013, 17.423], [-0.808, -7.007, 17.367], [1.651, -3.724, 17.404], [0.807, -10.779, 17.402], [3.265, -7.483, 17.404], [5.676, -4.196, 17.423], [2.429, -14.483, 17.427], [4.845, -11.209, 17.423], [7.284, -7.942, 17.435], [6.447, -14.929, 17.404], [8.896, -11.653, 17.405], [8.073, -18.705, 17.404], [9.442, -7.027, 16.252], [8.619, -14.001, 16.261], [-0.261, -2.344, 16.252], [-1.083, -9.361, 16.261], [1.369, -6.069, 16.261], [3.799, -2.795, 16.244], [0.537, -13.104, 16.244], [2.959, -9.814, 16.252], [5.413, -6.531, 16.252], [4.569, -13.534, 16.244], [6.998, -10.269, 16.252], [6.208, -17.275, 16.252], [1.893, -1.417, 14.818], [1.072, -8.405, 14.832], [3.518, -5.136, 14.826], [2.684, -12.142, 14.818], [5.116, -8.867, 14.828], [7.568, -5.601, 14.828], [4.328, -15.874, 14.818], [6.736, -12.607, 14.826], [9.17, -9.358, 14.828], [8.371, -16.346, 14.832], [-0.537, -4.682, 14.832], [-1.348, -11.69, 14.826], [-0.0, -0.01, 13.639], [-0.807, -7.008, 13.619], [1.618, -3.751, 13.63], [0.801, -10.737, 13.63], [3.228, -7.47, 13.634], [5.676, -4.202, 13.638], [2.429, -14.482, 13.634], [4.849, -11.205, 13.639], [7.284, -7.942, 13.649], [6.487, -14.945, 13.63], [8.903, -11.691, 13.634], [8.104, -18.681, 13.634], [9.44, -7.008, 10.908], [8.631, -14.015, 10.908], [-0.27, -2.336, 10.908], [-1.079, -9.343, 10.908], [1.349, -6.073, 10.908], [3.776, -2.803, 10.908], [0.539, -13.081, 10.908], [2.967, -9.811, 10.908], [5.394, -6.54, 10.908], [4.585, -13.548, 10.908], [7.013, -10.278, 10.908], [6.204, -17.285, 10.908], [5.934, -19.621, 9.716], [6.743, -12.614, 9.716], [9.17, -9.343, 9.716], [8.361, -16.351, 9.716], [-0.539, -4.672, 9.716], [1.888, -1.402, 9.716], [-1.349, -11.679, 9.716], [1.079, -8.409, 9.716], [3.506, -5.139, 9.716], [2.697, -12.146, 9.716], [5.125, -8.876, 9.716], [4.316, -15.884, 9.716], [0.0, 0.0, 8.295], [-0.809, -7.008, 8.295], [1.618, -3.737, 8.295], [0.809, -10.745, 8.295], [3.237, -7.475, 8.295], [5.664, -4.204, 8.295], [2.428, -14.482, 8.295], [4.855, -11.212, 8.295], [7.282, -7.942, 8.295], [6.473, -14.95, 8.295], [8.901, -11.679, 8.295], [8.092, -18.687, 8.295], [9.44, -7.008, 7.125], [8.631, -14.015, 7.125], [-0.27, -2.336, 7.125], [-1.079, -9.343, 7.125], [1.349, -6.073, 7.125], [3.776, -2.803, 7.125], [0.539, -13.081, 7.125], [2.967, -9.811, 7.125], [5.394, -6.54, 7.125], [4.585, -13.548, 7.125], [7.013, -10.278, 7.125], [6.204, -17.285, 7.125]]}}], "notes_on_the_results": {"notes": ["the sheet is polar, so its ionisation energy and affinity are those of the side that faces the contact; on the free sheet's far side the vacuum level differs from that side's by +0.74 eV, in r²SCAN"]}, "run_times": ["starting structure from the learned potential PET-MAD, 2 runs (111 to 153 atoms): 39 to 49 s each on 16 vCPUs (Intel Xeon).", "r²SCAN+rVV10 relaxation in our DFT code, 2 runs (111 to 153 atoms): 899 to 1,240 s each on 60 vCPUs (AMD EPYC).", "r²SCAN+rVV10 single point in our DFT code, 2 runs (111 to 153 atoms): 191 to 431 s each on 60 vCPUs (AMD EPYC).", "r²SCAN+rVV10 single points on the whole and its two parts in our DFT code, 2 runs (111 to 153 atoms): 242 to 661 s each on 60 vCPUs (AMD EPYC, Intel Xeon)."]}